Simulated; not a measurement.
{"formula": "NiPdSi", "space_group": "P-62m", "property": "Seebeck coefficient against doping and temperature", "of": {"carriers": "holes"}, "method": {"name": "Boltzmann equation at a constant relaxation time, on r²SCAN's bands with spin–orbit coupling", "program": "The DFT code and BoltzTraP2 26.3.1", "known_error": "In our tests on six undoped semimetals at 300 K, it had the wrong sign in four, and missed the measured coefficients by 9 to 177 μV/K. In later tests with the DFT code on ScAs and WSi₂, whose bands overlap by over 1 eV, it had the right signs, and missed their small coefficients by up to 7 μV/K. Our only test on a doped crystal whose bands overlap by over 0.1 eV in r²SCAN was Cu₃SbSe₄, which is really a semiconductor, and there it missed measured coefficients by up to 340 μV/K."}, "notes": ["Each mass is that of one parabolic band with as many holes and the same conductivity or Seebeck coefficient. Those are of the holes alone, and count the undoped crystal's own among them.", "The values without an axis are for grains of all orientations side by side.", "While one sign of carrier conducts, the coefficient depends on how the relaxation time changes with energy, and not on its length. The second set of values has scattering in proportion to the density of states, which in doped crystals missed measurements by more, nearly always falling short, and sometimes had the wrong sign. Among undoped semimetals it had the measured sign in CoSi, NbP, NbAs, TaAs and ScAs, but on r²SCAN's bands not in Fe₂VAl.", "Doping only moves the Fermi level in the static crystal's bands, which is crude at 10²¹ per cm³. Phonon drag and polarons are left out, and whether the crystal can be so doped or so heated isn't calculated.", "The remaining notes are on the crystal's structure and ground state.", "A real form can lie above another if it is made at high pressure or temperature. DFT can also misrank two forms, as r²SCAN puts rutile above anatase, and hcp Co above bcc."], "caution": "Some of these results are doubtful; see the notes after them.", "structure": {"cell": {"a": 6.07, "c": 3.507}, "sites": [["Ni", "3f", 0.2523, 0, 0], ["Pd", "3g", 0.5989, 0, 0.5], ["Si", "1b", 0, 0, 0.5], ["Si", "2c", "1/3", "2/3", 0]], "relaxed_in": "r²SCAN", "starting_structure": "a calculated one from the Materials Project"}, "values": {"net_doping_per_cm3": [1e+18, 1e+19, 1e+20, 1e+21], "seebeck_coefficient_microvolt_per_K": {"300 K": [10, 10, 10, 9], "600 K": [18, 18, 18, 17], "900 K": [23, 23, 23, 23]}, "seebeck_coefficient_with_scattering_by_density_of_states_microvolt_per_K": {"300 K": [0, 0, 0, -2], "600 K": [-5, -5, -5, -6], "900 K": [-17, -17, -16, -15]}, "seebeck_coefficient_by_axis_microvolt_per_K": {"a": {"300 K": [5, 5, 5, 6], "600 K": [9, 9, 9, 11], "900 K": [10, 10, 10, 13]}, "c": {"300 K": [17, 17, 17, 14], "600 K": [34, 34, 33, 27], "900 K": [45, 45, 45, 38]}}, "conductivity_over_relaxation_time_1e18_per_ohm_m_s": {"300 K": [280, 280, 280, 300], "600 K": [280, 280, 280, 300], "900 K": [280, 280, 280, 300]}, "conductivity_over_relaxation_time_by_axis_1e18_per_ohm_m_s": {"a": {"300 K": [260, 260, 260, 270], "600 K": [260, 260, 260, 270], "900 K": [270, 270, 270, 280]}, "c": {"300 K": [320, 320, 330, 360], "600 K": [310, 310, 320, 350], "900 K": [300, 300, 310, 340]}}, "undoped_seebeck_coefficient_microvolt_per_K": {"300 K": 10, "600 K": 18, "900 K": 23}, "undoped_seebeck_coefficient_with_scattering_by_density_of_states_microvolt_per_K": {"300 K": 0, "600 K": -5, "900 K": -17}, "undoped_seebeck_coefficient_by_axis_microvolt_per_K": {"a": {"300 K": 5, "600 K": 9, "900 K": 10}, "c": {"300 K": 17, "600 K": 34, "900 K": 45}}, "undoped_conductivity_over_relaxation_time_1e18_per_ohm_m_s": {"300 K": 280, "600 K": 280, "900 K": 280}, "undoped_conductivity_over_relaxation_time_by_axis_1e18_per_ohm_m_s": {"a": {"300 K": 260, "600 K": 260, "900 K": 270}, "c": {"300 K": 320, "600 K": 310, "900 K": 300}}, "undoped_carriers_of_each_sign_per_cm3": {"300 K": 2.2e+21, "600 K": 2.2e+21, "900 K": 2.3e+21}, "fermi_level_below_the_valence_band_top_eV": {"300 K": [0.36, 0.36, 0.37, 0.41], "600 K": [0.36, 0.36, 0.36, 0.41], "900 K": [0.35, 0.35, 0.35, 0.4]}, "conductivity_mass_in_electron_masses": {"300 K": [0.4, 0.41, 0.41, 0.44], "600 K": [0.43, 0.43, 0.43, 0.46], "900 K": [0.46, 0.46, 0.46, 0.49]}, "seebeck_mass_in_electron_masses": {"300 K": [1.8, 1.8, 1.8, 1.7], "600 K": [1.8, 1.8, 1.8, 1.7], "900 K": [1.8, 1.8, 1.8, 1.7]}, "highest_power_factor_over_relaxation_time_1e10_W_per_m_K2_s": {"300 K": 2.7, "600 K": 9.3, "900 K": 15}, "doping_at_that_power_factor_per_cm3": {"300 K": 1e+17, "600 K": 1e+17, "900 K": 9e+20}, "seebeck_coefficient_at_that_power_factor_microvolt_per_K": {"300 K": 10, "600 K": 18, "900 K": 23}, "overlap_of_these_bands_eV": 1.15}, "ground_state": {"method": "r²SCAN", "program": "dft", "energy_above_hull_meV_per_atom": 41, "magnetic_order": "none"}, "notes_on_the_results": {"notes": ["The undoped crystal's own electrons and holes change the coefficient by 10 μV/K or more up to 10²¹ per cm³ at 300 K, up to 10²¹ at 600 K and up to 10²¹ at 900 K, and the second set's often at heavier doping and lower temperature too. Those values hang on the overlap, and on giving electrons and holes the same relaxation time.", "The bands have an overlap of 1.15 eV, against an overlap of 1.07 eV without spin–orbit coupling. A narrow gap or an overlap can change much with the method, and these results with it.", "Within 0.3 eV of their top, the valence bands have maxima at a point near k = (0.5, 0, 0.19) (6 valleys, with one spin), at a point near k = (0.5, 0, 0.19) (6 valleys, with one spin, 0.05 eV lower) and at a point near k = (0.5, 0, 0.2) (6 valleys, 0.18 eV lower). Here k is in the reciprocal axes of the conventional cell. Valleys with a barrier of under 15 meV between them count as one. Where the coupling parts the spins, a valley that is named for a point may lie beside it.", "BoltzTraP2 interpolated the bands from 734 k-points that symmetry leaves distinct, and misses further points in and around the overlap by about 4 meV.", "If the real crystal has a gap, even HSE06 may leave it too narrow or closed, since the structure was relaxed without one, which can move the bonds that set it.", "The undoped values hang on the overlap, and the coefficient above all on the assumption that electrons and holes have the same relaxation time. At 600 and 900 K the two sets disagree even in its sign, so the bands alone don't settle it.", "The highest power factor is sought among the dopings of 10¹⁷ to 10²¹ per cm³ that give the coefficient the carriers' own sign, and leave the Fermi level within 0.5 eV of the overlap. At 300 and 600 K it is still rising at one of those limits. At 300, 600 and 900 K its coefficient is under 100 μV/K in size, so the carriers' own conduction of heat would leave a poor thermoelectric.", "The remaining notes are on the crystal's structure and ground state.", "The crystal lies 41 meV per atom above another structure of this formula, one built by analogy with a form of NiPdGe, in space group P4/nmm."]}, "run_times": {"this_property": ["r²SCAN+SOC single point with band energies, 4 runs (9 atoms, 588 k-points): from 35 s (bands at 42 k-points) to 70 s (bands at 257 k-points) on 16 vCPUs (AMD EPYC), summing to 3.8 min.", "BoltzTraP2, band interpolation and Boltzmann transport (9 atoms, 28 bands, 734 irreducible k-points): 95 s on 4 vCPUs (AMD EPYC).", "BoltzTraP2, band interpolation and search for valleys (9 atoms, 28 bands, 734 irreducible k-points): 51 s on 4 vCPUs (AMD EPYC).", "Together these used 71 vCPU-minutes."]}}